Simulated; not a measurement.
{"formula": "Cr3GeN", "space_group": "Cmcm", "property": "electric field gradients and quadrupole couplings", "method": {"name": "r²SCAN", "program": "dft", "known_error": "In our tests on 74 crystals, none a known magnet or with a U, 83 quadrupole couplings lay typically 10% from the measured ones, but small ones can be far off, and in four salts with nearly degenerate d orbitals Fe's Mössbauer splittings were mostly 1.6 to 3 times too large."}, "notes": ["The gradients are for atoms at rest. Vzz is the tensor's principal value of largest size. A coupling is the size of eQVzz/h, for the isotope's tabulated quadrupole moment Q (Stone, IAEA, INDC(NDS)-0833, 2021). A site's number counts its element's sites in the structure's order.", "The gradients are those of the magnetic state, whose order, uneven filling of the orbitals or slight distortion can give a site a gradient or an asymmetry that the structure's symmetry forbids. Where it makes a site's atoms differ, the largest is given. An NQR line leaves out the hyperfine field of that order, which would split it.", "The remaining notes are on the crystal's structure and ground state.", "r²SCAN can give a metal moments that are too large, or that the real one lacks, and can choose the wrong order.", "r²SCAN puts the magnetic metals Cr, Fe and Co too low in energy beside many of their compounds, so this crystal's energy above the hull may be too high."], "caution": "Some of these results are doubtful; see the notes after them.", "values": {"sites": {"Cr1": {"Vzz_1e21_V_per_m2": -4.82, "asymmetry": 0.12, "isotope": "53Cr", "quadrupole_coupling_size_MHz": 17.5, "highest_NQR_line_MHz": 8.77}, "Cr2": {"Vzz_1e21_V_per_m2": -0.51, "asymmetry": 0.31, "isotope": "53Cr", "quadrupole_coupling_size_MHz": 1.85, "highest_NQR_line_MHz": 0.937}, "Ge": {"Vzz_1e21_V_per_m2": 9.17, "asymmetry": 0.31, "isotope": "73Ge", "quadrupole_coupling_size_MHz": 43.5, "highest_NQR_line_MHz": 7.19}, "N": {"Vzz_1e21_V_per_m2": -1.19, "asymmetry": 0.03, "Vzz_axis": "towards a neighbouring Cr", "isotope": "14N", "quadrupole_coupling_size_MHz": 0.59, "highest_NQR_line_MHz": 0.447}}}, "structure": {"cell": {"a": 2.964, "b": 10.514, "c": 7.896}, "sites": [["Cr", "4c", 0, 0.0331, 0.25], ["Cr", "8f", 0, 0.3712, 0.0456], ["Ge", "4c", 0, 0.7398, 0.25], ["N", "4a", 0, 0, 0]], "relaxed_in": "r²SCAN", "starting_structure": "a calculated one from the Open Quantum Materials Database"}, "ground_state": {"method": "r²SCAN", "program": "dft", "energy_above_hull_meV_per_atom": 17, "magnetic_order": "antiferromagnetic"}, "notes_on_the_results": {"notes": ["Among the atoms of N, Vzz lies along 2 different directions.", "By Löwdin's projections, N's p orbital along the axis of Vzz holds 1.47 electrons, and the two across it 1.42 each on average. These counts move charge from anions to cations, so they compare only between sites with like neighbours, and to about 0.03 electron. In our tests an imbalance of under 0.2 electron followed the gradient poorly.", "At Cr1, Cr2 and Ge, a coarser mesh of k-points may change the gradient by up to a quarter, or by 0.04 × 10²¹ V/m² where it is small."]}, "run_times": {"this_property": ["r²SCAN single point with electric field gradients, 2 runs (20 atoms, spin-polarised): 22 s (390 k-points) and 64 s (768 k-points) on 16 vCPUs (AMD EPYC).", "r²SCAN single point (20 atoms, 400 k-points, spin-polarised): 48 s on 16 vCPUs (AMD EPYC).", "Together these used 36 vCPU-minutes."]}}